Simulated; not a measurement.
{"formula": "Eu2SnS4", "space_group": "Pbam", "property": "relaxed structure and formation energy", "method": {"name": "r²SCAN", "program": "dft", "known_error": "On compounds other than oxides and halides in our tests, it missed measured formation enthalpies by 0.06 eV per atom and volumes by 1.6% on average. Its competing phases and elements may have used any of our builds. Put on one zero, their energies agreed within 0.13 meV per atom in nine of ten, but about one magnetic run in fifty ended in another state."}, "notes": ["A learned potential took the relaxation's first steps, and DFT finished it. No distortion of lower symmetry was looked for, except any that an order of spins or orbitals brings, so the crystal may be unstable against one.", "The values with spin–orbit coupling rest on a further run, with no atom moved and the spins started along c. All the others leave it out.", "The hull is built from a list of measured and predicted phases of these elements, in the same method. Most of those were relaxed by a learned potential and then loosely by DFT, which in a few left the potential's cell as it was.", "A label such as S1 counts that element's sites, in the structure's order.", "r²SCAN can make the volume of a compound of divalent Eu 5% too small.", "r²SCAN can choose the wrong magnetic order in a metal."], "caution": "Some of these results are doubtful; see the notes after them.", "structure": {"cell": {"a": 7.214, "b": 11.553, "c": 4.076}, "sites": [["Eu", "4g", 0.09, 0.3179, 0], ["Sn", "2b", 0, 0, 0.5], ["S", "4g", 0.2327, 0.053, 0], ["S", "4h", 0.1283, 0.7951, 0.5]], "relaxed_in": "r²SCAN", "before_relaxation": {"source": "a calculated one from the Alexandria database", "space_group": "Pbam", "cell": {"a": 7.25, "b": 11.57, "c": 4.093}, "sites": [["Eu", "4g", 0.0908, 0.3178, 0], ["Sn", "2b", 0, 0, 0.5], ["S", "4g", 0.2339, 0.0533, 0], ["S", "4h", 0.1287, 0.7937, 0.5]]}}, "values": {"formation_energy_eV_per_atom": -1.648, "energy_above_hull_meV_per_atom": 11, "cohesive_energy_eV_per_atom": 4.43, "band_gap_eV": 0.0, "states_at_fermi_level_per_eV_per_atom": 0.65, "unenhanced_sommerfeld_coefficient_mJ_per_K2_per_mol_of_atoms": 1.53, "density_g_per_cm3": 5.38, "volume_Å3_per_atom": 24.27, "magnetic_order": "antiferromagnetic", "kind_of_order_is_decided_in_this_method": true, "net_moment_μB_per_formula_unit": 0.0, "formation_energy_with_spin_orbit_eV_per_atom": -1.652, "band_gap_with_spin_orbit_eV": 0.0, "states_at_fermi_level_with_spin_orbit_per_eV_per_atom": null, "dimensions_of_bonding": 3, "is_polar": false, "nearest_neighbours_Å": {"Sn–S": 2.54, "Eu–S": 2.89}, "neighbours": {"Eu": "7 S at 2.89 to 3.23 Å", "Sn": "6 S (2 at 2.54 and 4 at 2.71 Å) [SnS₆ octahedron, angles 82 to 98°]", "S1": "2 Sn at 2.71 Å and 3 Eu (1 at 2.98, 1 at 3.00 and 1 at 3.23 Å)", "S2": "1 Sn at 2.54 Å and 4 Eu at 2.89 Å"}, "shortest_distances_of_other_pairs_Å": {"Eu–Eu": 3.93}, "lowest_mixture_of_other_formulas": [{"formula": "Eu5Sn3S12", "space_group": "Pmc2_1", "share_of_atoms": 0.714, "formation_energy_eV_per_atom": -1.538}, {"formula": "EuS", "space_group": "Fm-3m", "share_of_atoms": 0.214, "formation_energy_eV_per_atom": -2.456, "structure_is_from": "the Materials Project"}, {"formula": "SnS", "space_group": "Pnma", "share_of_atoms": 0.071, "formation_energy_eV_per_atom": -0.488, "structure_is_from": "the Materials Project"}], "energy_above_that_mixture_meV_per_atom": 11}, "measured": ["Measured on Eu2SnS4 (orthorhombic): density 4.77 g/cm³ (from X-ray cell, larger reported cell).", "Measured on Eu2SnS4 (orthorhombic): density 4.77 g/cm³ (calculated from X-ray doubled cell).", "Measured on Eu2SnS4 (orthorhombic): density 4.95 g/cm³ (from X-ray cell).", "Measured on Eu2SnS4 (Pnma): volume 26.41 Å³/atom (diffraction)."], "notes_on_the_results": {"notes": ["The states at the Fermi level are averaged over about 0.1 eV. Its bands overlap so little that this average may be what gives it most of them, so they and the Sommerfeld coefficient are only rough.", "Through its 7 S, Eu shares faces with 2 Eu, edges with 3 Eu and 4 Sn, and corners with 6 Eu and 2 Sn. Through its 6 S, Sn shares edges with 8 Eu and 2 Sn, and corners with 4 Eu.", "The formation energy is relative to distorted bcc Eu (antiferromagnetic in r²SCAN), grey Sn and orthorhombic S₈.", "Learned potentials relaxed some other structures of this formula and put them higher, and DFT didn't calculate them, so one may still be lower.", "It has no gap, as the valence and conduction bands overlap, by at least 0.11 eV. r²SCAN puts europium's filled 4f states too high, which often closes a gap. In that functional the crystal's electrons nearly fill whole bands, so the real one may well be a semiconductor.", "No value is given for the states at the Fermi level with spin–orbit coupling, since the states vary too steeply with energy there for an average to describe them."]}, "run_times": {"relaxation_and_ground_state": ["The learned potential PET-OMat, first guess at the structure, which DFT may not use (14 atoms): 12 s on 4 vCPUs (AMD EPYC).", "r²SCAN single point (14 atoms, 24 k-points, spin-polarised): 32 s on 4 vCPUs (Intel Xeon).", "r²SCAN single point, 18 runs (spin-polarised): from 6 s (14 atoms, 135 k-points, light settings) to 34 s (28 atoms, 75 k-points, light settings) on 16 vCPUs, summing to 6.1 min.", "r²SCAN relaxation (14 atoms, 112 k-points, spin-polarised, 5 steps): 28 s on 16 vCPUs (Intel Xeon).", "r²SCAN single point with band energies (14 atoms, 270 k-points, bands at 147 k-points, spin-polarised): 95 s on 16 vCPUs (Intel Xeon).", "r²SCAN single point with density of states (14 atoms, 72 k-points, 576-point k-mesh for the density of states, spin-polarised): 54 s on 16 vCPUs (Intel Xeon).", "r²SCAN+SOC single point with density of states (14 atoms, 72 k-points, 576-point k-mesh for the density of states): 29 min on 16 vCPUs (Intel Xeon).", "Together these used 10 vCPU-hours."]}}